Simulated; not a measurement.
{"formula": "ZnTa2O6", "space_group": "Pbcn", "property": "point defect", "of": {"defect": "O vacancy", "site": ["O", "8d", 0.2187, 0.4646, 0.5719]}, "method": {"name": "DD-RSH-CAM supercell at one k-point, with the atoms held where r²SCAN left them after a search in PBEsol, and corrected for its size", "program": "VASP 6.6.1, with our DFT code for the band gap and the permittivities, and pydefect 0.10.1 for the correction", "known_error": "Seven anion vacancies' levels were 0.2 eV from measured ones on average."}, "notes": ["Charges from +2 to 0 were calculated, in a supercell of 144 atoms whose images lie 10.1 Å apart. There, at one mean-value k-point, away from Γ, VASP relaxed nine defect structures with PBEsol, and then, with r²SCAN, the best at each charge that the defect held. A relaxation stops, often at its first step in the second functional, once it is predicted to gain under 4 meV more in the first or 8 meV in the second, and that gain is counted. One that runs out of steps may have up to 50 meV left. The size correction (after Kumagai and Oba) uses a static permittivity of 27 to 52 by axis. Of three sites it is on the one that is lowest at a charge of +2, by 0.30 and 0.46 eV in PBEsol. Its other charges were started only there, and on another site its levels may differ.", "Only the nearest neighbours are listed, so longer bonds may be left out.", "The remaining notes are on the crystal's structure and ground state.", "In a wide-gap oxide of Ti, V, Nb, Ta, Mo or W, the gap in r²SCAN is typically 0 to 15% below the measured edge of absorption, by our tests."], "caution": "Some of these results are doubtful; see the notes after them.", "structure": {"cell": {"a": 4.707, "b": 17.119, "c": 5.059}, "sites": [["Zn", "4c", 0, 0.1022, 0.25], ["Ta", "4c", 0, 0.444, 0.25], ["Ta", "4c", 0, 0.7802, 0.25], ["O", "8d", 0.2187, 0.4646, 0.5719], ["O", "8d", 0.2299, 0.1286, 0.5987], ["O", "8d", 0.239, 0.2106, 0.0738]], "relaxed_in": "r²SCAN", "starting_structure": "a measured one from the Crystallography Open Database"}, "values": {"host_band_gap_eV": 5.76, "stable_charges": [2, 0], "further_charges_may_be_stable": true, "transition_levels": [{"charges": "+2/0", "above_valence_band_eV": 4.36, "below_conduction_band_eV": 1.4}]}, "ground_state": {"method": "r²SCAN", "program": "our DFT code", "energy_above_hull_meV_per_atom": 0, "magnetic_order": "none"}, "notes_on_the_results": {"notes": ["VASP then ran DD-RSH-CAM on four of the defect's structures and on the perfect cell, with the atoms held. Those are the states that were stable in r²SCAN or might become so, and the hybrid hasn't tested any other charge. The valence-band top is the perfect cell's highest level, moved by r²SCAN's step from its k-point to the true top, and the gap of 5.8 eV is DD-RSH-CAM's by our DFT code. These values leave out spin–orbit coupling, which narrows the ground state's gap by 0.09 eV. DD-RSH-CAM's share of exact exchange falls from 100% at short range to 20% at long range, which is the inverse of the crystal's electronic permittivity, and is half way between at 0.3 Å. Where a band edge is made of d levels whose shell isn't full, DD-RSH-CAM's gap can be far too wide: by 1 to 3 eV in the monoxides from MnO to NiO (Liu et al., 2020, J. Phys.: Condens. Matter 32, 015502). In our tests it is 0.7 eV too wide in TiO₂, whose shell is empty, and in LiCoO₂, whose cobalt has no moment, it is 6.5 eV where HSE06 gives 4.2.", "As the Fermi level rises through the gap, the defect's charge goes from +2 to 0. (+2/0) lies 4.36 eV above the valence-band top and 1.40 eV below the conduction-band bottom. It takes more than one electron at once (negative U), and there the charge +1 lies 0.38 eV higher. No negative state was found to be stable in the gap.", "Counting from the valence-band top, the study from r²SCAN's energies, in HSE06's gap of 4.7 eV, has (+2/0) at 3.54 eV. That puts (+2/0) 1.11 eV below HSE06's conduction-band bottom.", "At a charge of +2, its 2 nearest Ta (at first 1.96 to 2.08 Å away) move about 0.3 Å outwards, and its nearest Zn (at first 1.97 Å away) moves about 0.4 Å outwards. At a charge of 0, one Zn atom nearby moves 1.0 Å towards the site, and then has 3 O at 2.08 to 2.41 Å.", "No run was made at a negative charge, since the search stops where PBEsol shows no level of the defect's own for more electrons, so such a state isn't ruled out."]}, "run_times": {"this_property": ["Our DFT code, r²SCAN DFPT permittivity and Born charges with their ground state (36 atoms, 24 k-points, further k-points of its own for the field's response): 33 s on 16 vCPUs (AMD EPYC).", "Our DFT code, RPA@r²SCAN dielectric matrix at one q-point with its ground state (36 atoms, 4 k-points, 1,701 empty bands, 150 eV screening cutoff): 1.9 min on 16 vCPUs (AMD EPYC).", "Our DFT code, DD-RSH-CAM single point (36 atoms, 18 k-points): 2.2 min on 16 vCPUs (AMD EPYC).", "Our DFT code, DD-RSH-CAM's screened stand-in single point with band energies (36 atoms, 18 k-points, bands at 5 k-points): 4.8 min on 16 vCPUs (AMD EPYC).", "Our DFT code, r²SCAN single point (36 atoms, 24 k-points): 17 s on 4 vCPUs (AMD EPYC).", "Our DFT code, HSE06 single point with band energies (36 atoms, 18 k-points, bands at 5 k-points): 3.6 min on 16 vCPUs (AMD EPYC).", "Our DFT code, r²SCAN single point with band energies (36 atoms, 50 k-points, bands at 4 k-points): 11 s on 16 vCPUs (AMD EPYC).", "Our DFT code, r²SCAN DFPT Γ-point phonons, permittivity and Born charges with their ground state (36 atoms, 24 k-points, further k-points of its own for the field's response): 2.3 min on 16 vCPUs (AMD EPYC).", "pydefect, finite-size charge corrections, 18 runs: 2 to 7 s each on 4 vCPUs, summing to 65 s.", "Its runs, timed or not, include those on the perfect crystal, and the semilocal search for the defect's structures."]}}